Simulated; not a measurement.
{"formula": "AgRuF6", "space_group": "R-3", "property": "surface energy and band edges", "of": {"face": "(1 0 -1 4)", "termination": "F, with F at 0.92 Å beneath it as cut"}, "method": {"name": "r²SCAN on a slab, with HSE06 for the band edges that are marked so", "program": "dft", "known_error": "Magnets with a gap are untested, and on ten faces of other crystals ionisation energies were on average 0.8 eV too low in r²SCAN and 0.4 eV off in HSE06, and up to 1.7 and 1.1 too low."}, "notes": ["The slab was started in the crystal's magnetic order, and no other was tried at the face.", "The moments are sizes, for each element's outermost atoms, however deep those lie. Each is within a sphere whose radius is about 0.4 of its atom's shortest bond, so a change in that bond at the face changes the value by that alone.", "The cut isn't flat, but goes round some atoms.", "The cut breaks 9.8 Ag–F (2.38 Å) bonds per nm², for the two new faces together.", "The slab's atoms weren't shaken in DFT, so any distortion that orders the orbitals at the face may have been missed. In our tests with a U on six faces whose ions have a choice of orbitals, shaking lowered two surface energies, by 12 and 23%.", "The slab is bare and stoichiometric. A learned potential (PET-OMat) chose its cut and starting positions, from which r²SCAN relaxed it, with its middle held. A reconstruction may have been missed.", "The remaining notes are on the crystal's structure and ground state.", "r²SCAN can choose the wrong magnetic order, or give one to a crystal that really has none."], "caution": "The crystal's structure or ground state is in some doubt; see the notes after the results.", "values": {"surface_energy_J_per_m2": 0.25, "ionisation_energy_eV": 7.83, "electron_affinity_eV": 6.82, "ionisation_energy_hse06_eV": 8.71, "electron_affinity_hse06_eV": 6.7, "gap_at_face_eV": 1.01, "tensile_surface_stress_averaged_over_directions_N_per_m": 0.3, "outer_atoms_move_out_from_slab_middle_A": {"F": 0.05}, "moment_within_spheres_of_topmost_atoms_μB": {"Ru": 1.56}, "their_moment_within_spheres_in_the_crystal_μB": {"Ru": 1.58}}, "structure": {"cell": {"a": 5.192, "c": 15.069}, "sites": [["Ag", "3a", 0, 0, 0], ["Ru", "3b", 0, 0, 0.5], ["F", "18f", 0.0174, 0.3022, 0.4274]], "relaxed_in": "r²SCAN", "starting_structure": "a calculated one from the Alexandria database", "slab": {"atoms": 96, "thickness_A": 17.3, "surface_cell": {"a": 9.39, "b": 9.39, "gamma": 67.2}}}, "ground_state": {"method": "r²SCAN", "program": "dft", "energy_above_hull_meV_per_atom": 0, "magnetic_order": "antiferromagnetic"}, "notes_on_the_results": {"notes": ["The remaining notes are on the crystal's structure and ground state.", "Without a U, the gap in r²SCAN of a compound with moments on an open d shell can be several times too narrow.", "The ground state leaves out spin–orbit coupling, which is strong on Ru, and can change or remove the moments, and with them the order and any gap."]}, "run_times": {"this_property": ["The learned potential PET-OMat, first guess at the structure, which DFT may not use (16 atoms): 8 s on 4 vCPUs (Intel Xeon).", "The learned potential PET-OMat, screening and relaxations of candidate slabs, 4 runs: from 2.2 min (at most 96 atoms, 1 face) to 8.4 min (at most 96 atoms, 12 faces) on 16 vCPUs, summing to 17 min.", "r²SCAN relaxation in a fixed cell, 7 runs (spin-polarised, cell with vacuum): from 75 s (48 atoms, 6 k-points, 8 steps) to 8.1 min (64 atoms, 15 k-points, 16 steps) on 16 vCPUs (AMD EPYC), summing to 18 min.", "r²SCAN single point, 12 runs (spin-polarised): from 10 s (16 atoms, 81 k-points) to 2.7 min (64 atoms, 24 k-points, cell with vacuum) on 16 vCPUs (AMD EPYC), summing to 12 min.", "r²SCAN single point with band energies, 3 runs (spin-polarised, cell with vacuum): from 2.8 min (96 atoms, 9 k-points, bands at 14 k-points) to 4.3 min (64 atoms, 24 k-points, bands at 29 k-points) on 16 vCPUs (AMD EPYC), summing to 10 min.", "r²SCAN single point with band energies (16 atoms, 30 k-points, bands at 1 k-point, spin-polarised): 25 s on 4 vCPUs (AMD EPYC).", "HSE06 single point with band energies (16 atoms, 30 k-points, bands at 6 k-points, spin-polarised): 55 s on 16 vCPUs (AMD EPYC).", "HSE06 single point, 2 runs (spin-polarised, cell with vacuum): 3.3 min (64 atoms, 4 k-points) and 3.5 min (48 atoms, 6 k-points) on 16 vCPUs (AMD EPYC).", "Together these used 17 vCPU-hours.", "These runs were for 4 cuts of its faces together."]}}